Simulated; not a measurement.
{"film": "amorphous In–Ga oxide (In:Ga = 3:1)", "defect": "an oxygen vacancy", "method": "Plane-wave PAW DFT in VASP 6.6.1, with the potentials In_d, Ga_d_GW, Zn, O and H, at 450 eV, in a periodic amorphous cell of about 72 metal atoms, made self-consistent at the one k-point (¼, ¼, ¼). Each run begins with a rough one in PBEsol, which in a charged cell gives a BRMIX warning, as it starts from neutral atoms. Every run is a single point at a structure that r²SCAN relaxed in our DFT code, in a cell that a learned potential had quenched. A defect's structure is a minimum from a search about one site. It needn't be the lowest there, nor its charge the stable one. The cell has one defect for about 100 O, and a uniform background cancels any charge. Its O are matched to the perfect film's by the least movement, which also names any vacant site, and a distance from the defect is from the nearest of that site and its H. r²SCAN and LAK are meta-GGAs, and HSE06 is a screened hybrid. A shift is a core electron's binding energy, as XPS sees it, less its element's mean in the perfect cell. An initial-state shift has no hole, and is that of the depth of r²SCAN's 1s level, for the metals too. A shift with the hole comes from the cost in total energy of taking an electron from one atom's O 1s, In 3d, Ga 2p or Zn 2p shell and out of the cell, while the valence electrons relax, without spin, and the atoms and the other core electrons are held. That cost less the 1s level's depth is set against its mean over eight O, or two atoms of that metal, drawn at random from the perfect cell, and the difference is added to the initial-state shift. A defect's cell is aligned with the perfect one on the levels of the half of the atoms that lie furthest from the defect. The atoms described are any hydroxyl's O, the nearest metal to any H on metal and, where electrons are trapped, the nearby metal or pair of metals whose spheres gain most s electrons in r²SCAN. Beside an H, those must also match the metals that hold the electrons in our DFT code. If that leaves no O or no metal, the most changed one is added, which is that within 4 Å whose 1s level the defect moves most, up or down. In, Ga and Zn count as bonded to O within 2.65, 2.35 and 2.5 Å, and to H within 2.45, 2.2 and 2.25, and H to O within 1.3.", "film's_making": "The film is modelled by 8 cubic, periodic and stoichiometric cells of 180 atoms, with no surface and no hydrogen of their own. A learned potential cooled each from a melt, at 10 K/ps from 1,900 to 700 K, at no pressure. r²SCAN relaxed the cells to zero pressure, though a cube keeps a shear stress of about 1 GPa, and aged them: it put a vacancy (neutral, and +2) or a proton at each O, or a hydride beside each metal atom, relaxed, undid that and relaxed again, and kept any form that was over 0.04 eV lower with no O–O or metal–metal bond. A wider search can still find lower ones. A sputtered or ALD film isn't made so, and its structure may differ.", "known_errors": "An initial-state shift can have the wrong sign beside a defect: in our first 450 or so defects, r²SCAN's hole added 0.4 to 1.0 eV at a hydroxyl, and took 0.3 to 1.0 eV from a metal with trapped electrons, 0.2 ± 0.1 from a hydride's metal and 0.1 ± 0.2 from an O beside a vacancy. Beside a charged defect that was alone, with no free carriers, the shifts would be roughly 0.2 eV higher for each positive charge and lower for each negative one, which can be 100% of them, and that isn't added. The few drawn atoms leave the zero of the shifts with a hole unsure by about 0.04 eV, or 8% of a shift of 0.5 eV. In five defects' cells, a cutoff of 600 eV or four k-points moved r²SCAN's shifts by at most 0.01 eV, or 2% of their mean size. Between gases, such shifts were within about 5% of those of PySCF with all electrons, though each metal had only two or three gases. No larger cell was tried, and no second code has repeated a film.", "lab_check": "Against hydroxyls' measured O 1s shifts in eight crystalline hydroxides and oxyhydroxides, r²SCAN's were 14% (0.16 eV) off on average, mostly too small, which passes our bar of 25%. LAK's and HSE06's were 12% off. In amorphous InGaZnO₄, ZnGa₂O₄ and ZnAl₂O₄, seven separations of O 1s from a metal's line, less the same in that metal's own oxide, were 92% (0.23 eV) off in r²SCAN, which misses that bar, though the sources themselves scatter by 0.1 to 0.3 eV. The shifts of metal–metal bonds in GaSe and InSe had the right sign and were 33% too small, but are too few for a test. No shift at a vacancy or a hydride was checked.", "series": "XPS shifts: oxygen vacancies in amorphous In–Ga oxide (In:Ga = 3:1)", "cell": {"name": "cell 3, site 130", "atoms_with_no_defect": "In54 Ga18 O108", "side_Å": 13.35, "film's_density_g/cm³": 6.51}, "charge": "0", "metals_about_the_vacant_site_in_the_perfect_film": "In3", "atoms_within_4_Å_of_the_defect_or_described_below,_by_their_numbers_in_this_cell,_xyz_in_Å": "the vacant site: 0.00 0.00 0.00; In 6: -0.23 1.56 -0.85; In 9: 2.04 0.47 0.78; In 33: -0.86 -1.82 -1.01; O 89: -1.96 -1.55 0.83; In 28: -2.57 0.57 1.04; O 129: -2.35 1.37 -0.94; O 123: 1.60 2.50 -0.25; O 158: 1.04 1.23 2.60; O 149: 3.04 0.32 -1.06; O 115: 0.85 -2.20 -2.23; O 82: -1.77 -0.88 -2.77; O 164: 0.34 1.88 -2.87; O 111: -1.91 0.02 3.00; O 140: 1.06 -3.49 0.36; O 159: 2.72 -0.97 2.27; Ga 67: -0.51 1.04 3.58; O 132: -0.70 3.75 -0.15; O 175: -2.37 2.46 1.96", "about_this_form": ["In r²SCAN this form's highest filled level lies 0.3 to 0.7 eV under the conduction edge. "], "atoms": [{"line": "O 1s of atom 89", "is": "the most changed O within 4 Å", "neighbours_(and_how_many_O_each_metal_has)": "In at 2.17 Å (4 O), In at 2.20 Å (6 O), In at 2.21 Å (5 O), In at 2.42 Å (5 O)", "from_the_defect_Å": 2.63, "in_the_perfect_film": "In at 2.14 Å (6 O), In at 2.20 Å (5 O), In at 2.23 Å (5 O), In at 2.31 Å (5 O)", "moved_from_there_Å": 0.16, "initial-state_shift_in_r²SCAN_eV": 0.43, "of_which_the_change_from_the_perfect_film_eV": 0.34, "shift_with_the_hole_eV": {"r²SCAN": -0.03, "LAK": -0.07, "HSE06": -0.05}}, {"line": "In 3d of atom 6", "is": "a metal with a share of the trapped electrons", "neighbours": "O at 2.12, 2.13, 2.14 and 2.34 Å; nearest metal In at 3.00 Å", "from_the_defect_Å": 1.79, "in_the_perfect_film": "O at 2.08, 2.08, 2.10, 2.12 and 2.20 Å; nearest metal Ga at 3.18 Å", "moved_from_there_Å": 0.33, "s_electrons_gained_in_r²SCAN": 0.1, "initial-state_shift_in_r²SCAN_eV": 0.5, "of_which_the_change_from_the_perfect_film_eV": 0.38, "shift_with_the_hole_eV": {"r²SCAN": -0.23, "LAK": -0.25, "HSE06": -0.28}}, {"line": "In 3d of atom 9", "is": "a metal with a share of the trapped electrons", "neighbours": "O at 2.10, 2.14, 2.19, 2.21 and 2.32 Å; nearest metal In at 3.00 Å", "from_the_defect_Å": 2.23, "in_the_perfect_film": "O at 2.11, 2.17, 2.18, 2.19, 2.21 and 2.32 Å; nearest metal In at 3.21 Å", "moved_from_there_Å": 0.06, "s_electrons_gained_in_r²SCAN": 0.05, "initial-state_shift_in_r²SCAN_eV": 0.27, "of_which_the_change_from_the_perfect_film_eV": 0.4, "shift_with_the_hole_eV": {"r²SCAN": -0.31, "LAK": -0.35, "HSE06": -0.33}}], "other_atoms_within_4_Å": {"columns": "the atom (and its neighbours), its distance from the defect in Å, its initial-state shift in r²SCAN, and the change in that from the perfect film, in eV", "rows": ["In 33 (4 O, was 5 O) 2.26 0.31 0.34", "In 28 (5 O) 2.83 0.07 0.07", "O 129 (In4) 2.88 0.37 0.00", "O 123 (In3Ga) 2.98 0.11 -0.11", "O 158 (In3Ga) 3.06 0.29 0.13", "O 149 (In2Ga) 3.23 -0.30 0.11", "O 115 (In2Ga) 3.25 -0.15 0.20", "O 82 (In4) 3.40 0.19 0.08", "O 164 (In4) 3.44 0.32 -0.09", "O 111 (In2Ga) 3.55 0.17 0.09", "O 140 (In2Ga) 3.66 0.48 0.00", "O 159 (In4) 3.68 0.27 0.08", "Ga 67 (4 O) 3.76 0.08 0.09", "O 132 (In2Ga2) 3.82 0.25 -0.16", "O 175 (In2Ga) 3.94 0.15 0.05"]}, "initial-state_shifts_in_r²SCAN_of_the_cell's_107_O": {"mean_change_from_the_perfect_film_of_the_13_within_4_Å_eV": 0.06, "greatest_eV": {"here": 0.77, "at_the_same_sites_in_the_perfect_film": 0.73}, "number_over_+0.8_eV": {"here": 0, "at_the_same_sites_in_the_perfect_film": 0}}, "mean_seconds_for_one_hole_on_16_vCPUs,_with_the_last_two_starting_from_r²SCAN's_orbitals": {"the start in PBEsol": 279, "r²SCAN": 417, "LAK": 610, "HSE06": 2605}, "run_times": ["r²SCAN ground state, with core levels and field gradients, in VASP, 2 runs (179 to 180 atoms): 660 to 922 s each on 16 vCPUs (AMD EPYC, Intel Xeon).", "single points with a core hole in r²SCAN, then LAK, then HSE06, in VASP, 3 runs (179 atoms): 3,642 to 4,127 s each on 16 vCPUs (AMD EPYC).", "LAK ground state, with core levels and field gradients, in VASP (179 atoms): 1,191 s on 16 vCPUs (AMD EPYC).", "HSE06 ground state, with core levels and field gradients, in VASP (179 atoms): 3,335 s on 16 vCPUs (AMD EPYC)."]}